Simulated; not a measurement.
{"series": "Ions by the loss of I from CClBrₙI, in the gas", "what_changes": "the number of Br ligands, n", "about": "These values are gathered from the members' own records, and the series may have further members that aren't given here. A pair of members is compared in the methods that have both. The methods disagree on it if two put it in opposite orders, each by more than any stated margin, and it's otherwise too close to tell if one is within that margin. Signs are counted likewise. A percentage is null where the mean size is within the margin. Agreement between methods doesn't show that they're right.", "quantities": [{"quantity": "the threshold at 0 K of dissociative attachment, with the electron on what is lost, in eV", "methods_and_checks": ["A threshold is the least energy that an electron has to bring for the parts at rest, with no barrier or resonance calculated, and a negative one means that the step gives out energy. Single points in PySCF, in a triple-zeta basis with diffuse functions (quadruple zeta for CCSD(T)), on ωB97X-D3(BJ) structures, with a shared spin–orbit shift and, unless the value is vertical, zero-point energy. A member may never have been made. Each ion has the lowest form that any start reached. Other isomers weren't searched for, and may lie lower. Thresholds of attachment aren't checked against measurements."], "members": [{"member": "e⁻ + CClI → CCl + I⁻", "ωB97M-V": -1.1, "PBE0-D3(BJ)": -0.96, "r²SCAN-D4": -0.98, "B2GP-PLYP-D3(BJ)": -1.03, "CCSD(T)": -1.04}, {"member": "e⁻ + CClBrI → CClBr + I⁻", "ωB97M-V": -1.35, "PBE0-D3(BJ)": -1.06, "r²SCAN-D4": -1.17, "B2GP-PLYP-D3(BJ)": -1.15, "CCSD(T)": -1.36}, {"member": "e⁻ + CClBr2I → CClBr2 + I⁻", "ωB97M-V": -1.34, "PBE0-D3(BJ)": -1.42, "r²SCAN-D4": -1.57, "B2GP-PLYP-D3(BJ)": -1.25, "CCSD(T)": -1.3}], "agreement": {"margin": 0.05, "all methods": {"on_each_member's_sign": {"agree": 3, "disagree": 0}, "on_each_pair's_order": {"agree": 2, "disagree": 1}}, "PBE0-D3(BJ) against ωB97M-V": {"on_each_member's_sign": {"agree": 3, "disagree": 0}, "on_each_pair's_order": {"agree": 2, "disagree": 0, "too_close_to_tell": 1}, "mean_difference": 0.117, "mean_absolute_difference_as_percent_of_the_mean_size": 13.5, "mean_absolute_difference_in_changes_between_members_as_percent_of_their_mean_size": 148.0}, "r²SCAN-D4 against ωB97M-V": {"on_each_member's_sign": {"agree": 3, "disagree": 0}, "on_each_pair's_order": {"agree": 2, "disagree": 0, "too_close_to_tell": 1}, "mean_difference": 0.0233, "mean_absolute_difference_as_percent_of_the_mean_size": 14.0, "mean_absolute_difference_in_changes_between_members_as_percent_of_their_mean_size": 164.0}, "B2GP-PLYP-D3(BJ) against ωB97M-V": {"on_each_member's_sign": {"agree": 3, "disagree": 0}, "on_each_pair's_order": {"agree": 2, "disagree": 0, "too_close_to_tell": 1}, "mean_difference": 0.12, "mean_absolute_difference_as_percent_of_the_mean_size": 9.5, "mean_absolute_difference_in_changes_between_members_as_percent_of_their_mean_size": 52.0}, "CCSD(T) against ωB97M-V": {"on_each_member's_sign": {"agree": 3, "disagree": 0}, "on_each_pair's_order": {"agree": 2, "disagree": 0, "too_close_to_tell": 1}, "mean_difference": 0.03, "mean_absolute_difference_as_percent_of_the_mean_size": 2.9, "mean_absolute_difference_in_changes_between_members_as_percent_of_their_mean_size": 28.0}}}, {"quantity": "the threshold at 0 K of dissociative ionisation, in eV", "methods_and_checks": ["A threshold is the least energy that an electron has to bring for the parts at rest, with no barrier or resonance calculated, and a negative one means that the step gives out energy. Single points in PySCF, in a triple-zeta basis with diffuse functions (quadruple zeta for CCSD(T)), on ωB97X-D3(BJ) structures, with a shared spin–orbit shift and, unless the value is vertical, zero-point energy. A member may never have been made. Each ion has the lowest form that any start reached. Other isomers weren't searched for, and may lie lower. The check that follows covers only the members that are marked as within it. On 16 measured thresholds of dissociative ionisation (of halomethanes, three hydrides and three carbonyls), ωB97M-V is off by a mean of 0.25 eV (2.1%), which passes the limit of 3% that was set beforehand, as do its trends."], "members": [{"member": "e⁻ + CClI → CCl⁺ + I + 2 e⁻", "note": "It's within the check.", "ωB97M-V": 10.62, "PBE0-D3(BJ)": 11.08, "r²SCAN-D4": 11.12, "B2GP-PLYP-D3(BJ)": 10.77, "CCSD(T)": 10.69}, {"member": "e⁻ + CClBrI → CClBr⁺ + I + 2 e⁻", "ωB97M-V": 10.55, "PBE0-D3(BJ)": 10.69, "r²SCAN-D4": 10.56, "B2GP-PLYP-D3(BJ)": 10.59, "CCSD(T)": 10.61}, {"member": "e⁻ + CClBr2I → CClBr2⁺ + I + 2 e⁻", "note": "It's within the check.", "ωB97M-V": 9.43, "PBE0-D3(BJ)": 9.45, "r²SCAN-D4": 9.3, "B2GP-PLYP-D3(BJ)": 9.48, "CCSD(T)": 9.54}], "agreement": {"margin": 0.05, "all methods": {"on_each_member's_sign": {"agree": 3, "disagree": 0}, "on_each_pair's_order": {"agree": 3, "disagree": 0}}, "PBE0-D3(BJ) against ωB97M-V": {"on_each_member's_sign": {"agree": 3, "disagree": 0}, "on_each_pair's_order": {"agree": 3, "disagree": 0}, "mean_difference": 0.207, "mean_absolute_difference_as_percent_of_the_mean_size": 2.0, "mean_absolute_difference_in_changes_between_members_as_percent_of_their_mean_size": 37.0}, "r²SCAN-D4 against ωB97M-V": {"on_each_member's_sign": {"agree": 3, "disagree": 0}, "on_each_pair's_order": {"agree": 3, "disagree": 0}, "mean_difference": 0.127, "mean_absolute_difference_as_percent_of_the_mean_size": 2.1, "mean_absolute_difference_in_changes_between_members_as_percent_of_their_mean_size": 52.9}, "B2GP-PLYP-D3(BJ) against ωB97M-V": {"on_each_member's_sign": {"agree": 3, "disagree": 0}, "on_each_pair's_order": {"agree": 3, "disagree": 0}, "mean_difference": 0.08, "mean_absolute_difference_as_percent_of_the_mean_size": 0.8, "mean_absolute_difference_in_changes_between_members_as_percent_of_their_mean_size": 9.2}, "CCSD(T) against ωB97M-V": {"on_each_member's_sign": {"agree": 3, "disagree": 0}, "on_each_pair's_order": {"agree": 3, "disagree": 0}, "mean_difference": 0.08, "mean_absolute_difference_as_percent_of_the_mean_size": 0.8, "mean_absolute_difference_in_changes_between_members_as_percent_of_their_mean_size": 4.2}}}, {"quantity": "the threshold at 0 K of dissociative attachment, with the electron on what remains, in eV", "methods_and_checks": ["A threshold is the least energy that an electron has to bring for the parts at rest, with no barrier or resonance calculated, and a negative one means that the step gives out energy. Single points in PySCF, in a triple-zeta basis with diffuse functions (quadruple zeta for CCSD(T)), on ωB97X-D3(BJ) structures, with a shared spin–orbit shift and, unless the value is vertical, zero-point energy. A member may never have been made. Each ion has the lowest form that any start reached. Other isomers weren't searched for, and may lie lower. Thresholds of attachment aren't checked against measurements."], "members": [{"member": "e⁻ + CClI → CCl⁻ + I", "ωB97M-V": 0.67, "PBE0-D3(BJ)": 0.74, "r²SCAN-D4": 0.66, "B2GP-PLYP-D3(BJ)": 0.7, "CCSD(T)": 0.74}, {"member": "e⁻ + CClBrI → CClBr⁻ + I", "ωB97M-V": -0.14, "PBE0-D3(BJ)": 0.05, "r²SCAN-D4": -0.11, "B2GP-PLYP-D3(BJ)": -0.04, "CCSD(T)": -0.16}, {"member": "e⁻ + CClBr2I → CClBr2⁻ + I", "ωB97M-V": -0.61, "PBE0-D3(BJ)": -0.51, "r²SCAN-D4": -0.73, "B2GP-PLYP-D3(BJ)": -0.5, "CCSD(T)": -0.65}], "agreement": {"margin": 0.05, "all methods": {"on_each_member's_sign": {"agree": 2, "disagree": 0, "too_close_to_tell": 1}, "on_each_pair's_order": {"agree": 3, "disagree": 0}}, "PBE0-D3(BJ) against ωB97M-V": {"on_each_member's_sign": {"agree": 2, "disagree": 0, "too_close_to_tell": 1}, "on_each_pair's_order": {"agree": 3, "disagree": 0}, "mean_difference": 0.12, "mean_absolute_difference_as_percent_of_the_mean_size": 25.4, "mean_absolute_difference_in_changes_between_members_as_percent_of_their_mean_size": 9.4}, "r²SCAN-D4 against ωB97M-V": {"on_each_member's_sign": {"agree": 3, "disagree": 0}, "on_each_pair's_order": {"agree": 3, "disagree": 0}, "mean_difference": -0.0333, "mean_absolute_difference_as_percent_of_the_mean_size": 11.3, "mean_absolute_difference_in_changes_between_members_as_percent_of_their_mean_size": 11.7}, "B2GP-PLYP-D3(BJ) against ωB97M-V": {"on_each_member's_sign": {"agree": 2, "disagree": 0, "too_close_to_tell": 1}, "on_each_pair's_order": {"agree": 3, "disagree": 0}, "mean_difference": 0.08, "mean_absolute_difference_as_percent_of_the_mean_size": 16.9, "mean_absolute_difference_in_changes_between_members_as_percent_of_their_mean_size": 6.3}, "CCSD(T) against ωB97M-V": {"on_each_member's_sign": {"agree": 3, "disagree": 0}, "on_each_pair's_order": {"agree": 3, "disagree": 0}, "mean_difference": 0.00333, "mean_absolute_difference_as_percent_of_the_mean_size": 9.2, "mean_absolute_difference_in_changes_between_members_as_percent_of_their_mean_size": 8.6}}}]}